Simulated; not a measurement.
{"formula": "Li2BeF4", "space_group": "R-3", "property": "large polarons", "method": {"name": "r²SCAN, by Fröhlich's model and Feynman's solution of it, from the band masses, the Born charges and the vibrations at Γ", "program": "dft", "known_error": "In our tests on six simple semiconductors and halides, the electrons' coupling lay within 20% of the value that follows from measurements in five (listed by Devreese, arXiv:cond-mat/0004497) and was half of it in CuCl (whose measured phonon we took from memory), and holes, edges of d or f bands and compounds of Pb, Bi or Po weren't tested."}, "notes": ["Masses are in electron masses, at the polar phonons' energy from each band edge, and α is the Fröhlich coupling. The model leaves out short-range forces, which can trap a carrier whatever its α.", "Here k is in the reciprocal vectors of the cell that is given.", "The remaining notes are on the crystal's structure and ground state.", "The gap of a halide in r²SCAN is typically 25 to 35% too narrow, by our tests."], "caution": "Some of these results are doubtful; see the notes after them.", "structure": {"cell": {"a": 13.257, "c": 8.856}, "sites": [["Li", "18f", 0.0168, 0.2078, 0.0851], ["Li", "18f", 0.0209, 0.2148, 0.4183], ["Be", "18f", 0.0157, 0.2122, 0.7504], ["F", "18f", 0.0057, 0.3237, 0.7512], ["F", "18f", 0.0762, 0.2046, 0.8963], ["F", "18f", 0.0827, 0.21, 0.6067], ["F", "18f", 0.1055, 0.2158, 0.2521]], "relaxed_in": "r²SCAN", "starting_structure": "a measured one from the Crystallography Open Database"}, "values": {"electron_frohlich_coupling": 3.73, "electron_polaron_binding_meV": 308, "electron_polaron_mass_m_e": 1.8, "hole_frohlich_coupling": 17.3, "hole_polaron_binding_meV": null, "hole_polaron_mass_m_e": null, "mean_longitudinal_polar_phonon_meV": 78}, "ground_state": {"method": "r²SCAN", "program": "dft", "energy_above_hull_meV_per_atom": 0, "magnetic_order": "none"}, "notes_on_the_results": {"notes": ["ε∞ is 1.77 and ε₀ is 3.98, and 1/ε∞ − 1/ε₀, as a mean over directions, is 0.314. The longitudinal polar modes that screen most lie between 35 and 114 meV. One mean stands for them only roughly.", "Electrons, at Γ: the conductivity mass is 0.76, and α uses ⟨√m⟩² = 0.76. Summed over the polar modes, α is 3.73, and with a mean phonon of 78 meV the length √(ħ/2mω) is 8.0 Å. The polaron is bound by 308 meV, and its mass is 1.8.", "Holes, at a point near k = (0.07, 0, 0.27): the conductivity mass is 15, and α uses ⟨√m⟩² = 16. Summed over the polar modes, α is 17.34, and with a mean phonon of 78 meV the length √(ħ/2mω) is 1.7 Å. The polaron is bound by 2720 meV, and its mass is 25000. The polaron's binding and mass count as no value, since so strongly coupled a carrier may well trap itself and hop, which a large polaron's model doesn't describe."]}, "run_times": {"this_property": ["r²SCAN DFPT Γ-point phonons, permittivity and Born charges with their ground state (42 atoms, 3×3×3 k-mesh, further k-points of its own for the field's response): 64 s on 16 vCPUs (AMD EPYC).", "r²SCAN single point with band energies, 2 runs (42 atoms, 3×3×3 k-mesh): 15 s (bands at 77 k-points) and 34 s (bands at 393 k-points) on 16 vCPUs (AMD EPYC).", "r²SCAN single point with band energies (42 atoms, 3×3×3 k-mesh, bands at 1 k-point): 11 s on 4 vCPUs (AMD EPYC).", "Together these used 31 vCPU-minutes."]}}